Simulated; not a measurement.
{"formula": "MnFeAl2", "space_group": "I4/mmm", "property": "plasma frequency and Fermi velocity", "method": {"name": "r²SCAN", "program": "The DFT code and BoltzTraP2 26.3.1", "known_error": "In our tests on 28 metals, its plasma frequencies missed the measured ones by 13% in the median and were mostly too high, most of all in the magnets Fe and FeSn, at 1.7 and 2.6 times the measured."}, "notes": ["BoltzTraP2 interpolated the bands from 192 irreducible k-points. The sums over the Fermi surface are at 300 K, without spin–orbit coupling. The plasma frequency is Drude's, unscreened. All electrons are taken to have one mean free path λ, which isn't calculated. Correlations that make electrons heavier are left out.", "These are the figures of the magnetic order that is given, and can change much with that order.", "The remaining notes are on the crystal's structure and ground state.", "r²SCAN can give a metal moments that are too large, or that the real one lacks, and can choose the wrong order."], "structure": {"cell": {"a": 3.808, "c": 7.377}, "sites": [["Mn", "2a", 0, 0, 0], ["Fe", "2b", 0, 0, 0.5], ["Al", "4d", 0, 0.5, 0.25]], "relaxed_in": "r²SCAN", "starting_structure": "a calculated one from the Alexandria database"}, "values": {"plasma_frequency_eV": 3.12, "rms_fermi_velocity_1e5_m_per_s": 3.24, "resistivity_times_mean_free_path_1e-16_ohm_m2": 17.4, "lowest_plasma_frequency_eV": 3.07, "highest_plasma_frequency_eV": 3.23, "resistivity_times_mean_free_path_along_best_axis_1e-16_ohm_m2": 17.4, "resistivity_times_mean_free_path_along_worst_axis_1e-16_ohm_m2": 17.4}, "ground_state": {"method": "r²SCAN", "program": "dft", "energy_above_hull_meV_per_atom": 0, "magnetic_order": "antiferromagnetic"}, "notes_on_the_results": {"notes": ["The plasma frequency is 3.07 eV in the ab plane and 3.23 along c, with a root mean square of 3.12. On their own k-mesh, these sums have 0.47 states per eV and atom at the Fermi level."]}, "run_times": {"this_property": ["r²SCAN single point with band energies, 3 runs (8 atoms, 810 k-points, spin-polarised): from 8 s (bands at 192 k-points) to 11 s (bands at 320 k-points) on 16 vCPUs (AMD EPYC), summing to 28 s.", "BoltzTraP2, band interpolation and Boltzmann transport, 2 runs (8 atoms, 12 bands): 4 s (75 irreducible k-points) and 6 s (192 irreducible k-points) on 4 vCPUs (Intel Xeon).", "Together these used 8.1 vCPU-minutes."]}}